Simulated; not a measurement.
{"formula": "CuGaI2Br2", "space_group": "P1", "property": "effective masses", "method": {"name": "r²SCAN+rVV10 without spin–orbit coupling or phonons, as the bare bands' conductivity masses, averaged over each edge's carriers at 300 K", "program": "The DFT code and BoltzTraP2 26.3.1", "known_error": "In our tests against HSE06 with spin–orbit coupling, r²SCAN's mean masses were 8% off for the electrons of 12 semiconductors and 13% off for the holes of nine, which were mostly too light."}, "notes": ["A carrier's mass is the harmonic mean over directions.", "The distance to the next band is the least at one k-point, among the states within 0.1 eV of the edge.", "Spin–orbit coupling on its heavy atoms can change the masses markedly.", "The remaining notes are on the crystal's structure and ground state.", "r²SCAN binds monovalent Cu in halides too weakly against divalent Cu and the metal, by 0.3 to 0.5 eV for each Cu atom in our tests against measurement. So it makes the real CuCl, CuBr and CuI unstable, and halides with less Cu too stable.", "r²SCAN+rVV10 puts Cu's and Ag's filled d levels too high, so such a compound's gap is typically 1 to 2 eV too narrow, and can close."], "values": {"electron_mass_mₑ": 0.56, "electron_masses_by_direction_mₑ": {"at 12° from [110]": 0.47, "at 8° from [1−10]": 0.53, "at 9° from the normal to the ab plane": 0.75}, "electron_density_of_states_mass_mₑ": 0.53, "effective_density_of_conduction_states_at_300_K_per_cm3": 9.7e+18, "conduction_bottom_at": "Γ", "distance_to_the_next_conduction_band_eV": 1.66, "hole_mass_mₑ": 2.9, "hole_masses_by_direction_mₑ": {"at 5° from c": 1.8, "at 10° from [1−10]": 3.3, "at 17° from [111]": 6.3}, "hole_density_of_states_mass_mₑ": 4.1, "effective_density_of_valence_states_at_300_K_per_cm3": 2.1e+20, "valence_top_at": "Γ", "distance_to_the_next_valence_band_eV": 0.01}, "structure": {"cell": {"a": 5.846, "b": 5.867, "c": 6.816, "alpha": 114.3, "beta": 113.63, "gamma": 90.45}, "sites": [["Cu", "1a", 0, 0, 0], ["Ga", "1a", 0.7553, 0.2359, 0.5004], ["I", "1a", 0.138, 0.6125, 0.7552], ["I", "1a", 0.3856, 0.3739, 0.2442], ["Br", "1a", 0.6378, 0.1209, 0.7476], ["Br", "1a", 0.8658, 0.8814, 0.2507]], "relaxed_in": "r²SCAN+rVV10", "starting_structure": "a calculated one from the Open Quantum Materials Database"}, "ground_state": {"method": "r²SCAN+rVV10", "program": "dft", "energy_above_hull_meV_per_atom": 6, "magnetic_order": "none"}, "run_times": {"this_property": ["r²SCAN+rVV10 single point with band energies, 5 runs (6 atoms, 4×4×4 k-mesh): from 14 s (bands at 148 k-points) to 18 s (bands at 266 k-points) on 16 vCPUs (Intel Xeon), summing to 81 s.", "BoltzTraP2, band interpolation and Boltzmann transport (6 atoms, 4 bands, 674 irreducible k-points): 10 s on 4 vCPUs (AMD EPYC).", "Together these used 22 vCPU-minutes."]}}